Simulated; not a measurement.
{"material": "ZnO with Cd on 50% of the cation sites, stress-free", "series": ["ZnO with 24 X on cation sites, in a cell of 48 formula units, stress-free: the element X changes", "ZnO with n Cd on cation sites, in a cell of 48 formula units, stress-free: the number n changes"], "method": "Plane-wave PAW DFT in our DFT code, with static nuclei, in a neutral periodic cell of 48 formula units, Zn24Cd24O48. Structures were searched with the learned potential PET-MAD, which also proposed the steps, and relaxed on r²SCAN+rVV10's forces at the k-point (¼, ¼, ¼). Values in r²SCAN, PBEsol and LDA are each relaxed again in that functional, on its own lattice, and HSE06's are single points on the r²SCAN+rVV10 structures. Energies, gaps and charges are taken on four k-points that include Γ, after a search for lower electronic states, which also tries spin in the main method, and in the others if the gap is narrow. A gap is between the last filled and the first empty level there, a defect's included. The smooth cutoff is centred at 570 eV, or 510 eV in HSE06. The cell's size and c/a are free, and it keeps its hexagonal or cubic shape. The cations are in one fixed quasi-random arrangement. VASP 6.6.1 repeated the r²SCAN+rVV10 points at (¼, ¼, ¼) and 600 eV. Coordinations are Hoppe's effective ones, with their weighted bond lengths. The layered structure is the wurtzite's own cell, relaxed with each column's mean buckling held at zero, so it needn't be a minimum. Rock salt and zinc blende have a quasi-random arrangement of their own. Two cells' levels are lined up by the mean electrostatic potential at their O atoms. There is no vibrational, surface or interface energy.", "known_errors": ["The checks against measurements give mean differences, for r²SCAN+rVV10 unless another method is named. Our marks were set beforehand. A value's is in brackets, and changes between compositions or stresses have to be within 50% of their size, with 80% going the right way.", "The lattice constant a, against AlScN and GaScN films: 0.8% off on 13 values (mark 1%); the changes are 31% off; 9 of 9 go the right way. This met our marks.", "The ratio c/a, against AlScN, AlBN, GaScN and ZnMgO films: 0.9% off on 20 values (mark 1.5%); the changes are 33% off; 12 of 12 go the right way. This met our marks.", "The HSE06 gap, against AlScN, AlBN, AlYN and ZnMgO films: 12% off on 13 values (mark 10%); the changes are 39% off; 7 of 8 go the right way. This missed our marks.", "The dopant's share past which rock salt is lower than wurtzite, against where it first appears in films: 33% off on 4 values (mark 25%). This missed our marks. It's 49% against 35 to 40% in AlScN, 37% against 58% in ZnMgO, and 19% against 30% in AlCrN.", "Other dopants weren't checked, nor the effects of vacancies or strain.", "VASP's r²SCAN+rVV10 differs by 1% on 7 energies (of 339 meV per formula unit on average).", "In undoped crystals, on 33 energies (of 350 meV per formula unit on average), the differences from the RPA are 3% for r²SCAN+rVV10, 5% for r²SCAN, 9% for PBEsol, 6% for LDA and 4% for HSE06.", "A doped cell's stress-free phases are searched twice, the second time harder. So a lower form may remain.", "Another quasi-random arrangement of the dopants changed 36 energies between phases by 5% on average, and 27 meV per formula unit at most."], "doubts": ["Some of these results are doubtful; see the notes after them."], "energy_over_the_wurtzite_phase_meV_per_formula_unit": {"layered hexagonal (held flat)": {"r²SCAN+rVV10": 55.5, "r²SCAN": 68.1, "PBEsol": 72.9, "LDA": 71.3, "HSE06": 88.7, "r²SCAN+rVV10 in VASP": 56.7, "methods_agree_on_the_sign": "yes"}, "rock salt": {"r²SCAN+rVV10": 28.4, "r²SCAN": 85.3, "PBEsol": 106.1, "LDA": 91.4, "HSE06": 164.3, "r²SCAN+rVV10 in VASP": 30.6, "methods_agree_on_the_sign": "yes"}, "zinc blende": {"r²SCAN+rVV10": 19.6, "r²SCAN": 19.6, "PBEsol": 14.7, "LDA": 14.0, "HSE06": 22.1, "r²SCAN+rVV10 in VASP": 19.2, "methods_agree_on_the_sign": "yes"}}, "lowest_of_these": {"r²SCAN+rVV10": "wurtzite", "r²SCAN": "wurtzite", "PBEsol": "wurtzite", "LDA": "wurtzite", "HSE06": "wurtzite", "r²SCAN+rVV10 in VASP": "wurtzite"}, "changes": {"from": "ZnO, stress-free", "the layered hexagonal (held flat) phase's energy over the wurtzite phase's, in meV per formula unit": {"r²SCAN+rVV10": -52.1, "r²SCAN": -50.7, "PBEsol": -48.8, "LDA": -53.1, "HSE06": -42.5, "methods_agree_on_the_sign": "yes"}, "the rock salt phase's energy over the wurtzite phase's, in meV per formula unit": {"r²SCAN+rVV10": -123.3, "r²SCAN": -120.6, "PBEsol": -118.1, "LDA": -125.3, "HSE06": -99.1, "methods_agree_on_the_sign": "yes"}, "the zinc blende phase's energy over the wurtzite phase's, in meV per formula unit": {"r²SCAN+rVV10": 2.2, "r²SCAN": 1.6, "PBEsol": 0.7, "LDA": 0.8, "HSE06": -0.8, "methods_agree_on_the_sign": "too close to tell"}, "the wurtzite phase's gap, in eV": {"r²SCAN+rVV10": -0.76, "r²SCAN": -0.76, "PBEsol": -0.68, "LDA": -0.76, "HSE06": -0.97, "methods_agree_on_the_sign": "yes"}, "the wurtzite phase's last filled and first empty levels, in eV": {"HSE06": [-0.11, -1.08]}}, "phases": {"wurtzite": {"search": "PET-MAD relaxed 51 starts, of which 51 kept this phase, and r²SCAN+rVV10 refined 2.", "r²SCAN+rVV10": {"a_A": 3.419, "c_A": 5.404, "c_over_a": 1.581, "mean_u": 0.3861, "least_and_most_buckling_of_a_column_A": [0.48, 0.75], "volume_per_cation_site_A3": 27.35, "by_element": {"Zn": {"coordination": 4.0, "bond_A": 1.977, "bader_charge_e": 1.29}, "Cd": {"coordination": 4.0, "bond_A": 2.182, "bader_charge_e": 1.21}, "O": {"coordination": 3.7, "bond_A": 2.053, "bader_charge_e": -1.25}}}, "r²SCAN": {"a_A": 3.43, "c_A": 5.43}, "PBEsol": {"a_A": 3.415, "c_A": 5.439}, "LDA": {"a_A": 3.371, "c_A": 5.373}, "gap_eV": {"r²SCAN+rVV10": 0.45, "r²SCAN": 0.5, "PBEsol": 0.04, "LDA": 0.05, "HSE06": 1.6}}, "layered hexagonal (held flat)": {"r²SCAN+rVV10": {"a_A": 3.62, "c_A": 4.62, "c_over_a": 1.276, "mean_u": 0.5, "least_and_most_buckling_of_a_column_A": [0.0, 0.0], "volume_per_cation_site_A3": 26.22, "by_element": {"Zn": {"coordination": 4.2, "bond_A": 2.04, "bader_charge_e": 1.3}, "Cd": {"coordination": 4.8, "bond_A": 2.236, "bader_charge_e": 1.23}, "O": {"coordination": 4.3, "bond_A": 2.123, "bader_charge_e": -1.26}}}, "r²SCAN": {"a_A": 3.629, "c_A": 4.647}, "PBEsol": {"a_A": 3.619, "c_A": 4.644}, "LDA": {"a_A": 3.576, "c_A": 4.581}, "gap_eV": {"r²SCAN+rVV10": 0.55, "r²SCAN": 0.6, "PBEsol": 0.12, "LDA": 0.16, "HSE06": 1.65}, "last_filled_and_first_empty_levels'_shifts_from_the_wurtzite_phase_eV": {"HSE06": [-0.03, 0.02]}}, "rock salt": {"search": "PET-MAD relaxed 67 starts, of which 67 kept this phase, and r²SCAN+rVV10 refined 8.", "r²SCAN+rVV10": {"a_A": 4.498, "volume_per_cation_site_A3": 22.75, "by_element": {"Zn": {"coordination": 5.4, "bond_A": 2.133, "bader_charge_e": 1.31}, "Cd": {"coordination": 5.8, "bond_A": 2.307, "bader_charge_e": 1.25}, "O": {"coordination": 5.4, "bond_A": 2.205, "bader_charge_e": -1.28}}}, "r²SCAN": {"a_A": 4.518}, "PBEsol": {"a_A": 4.509}, "LDA": {"a_A": 4.454}, "gap_eV": {"r²SCAN+rVV10": 0.48, "r²SCAN": 0.49, "PBEsol": 0.0, "LDA": 0.02, "HSE06": 1.42}, "last_filled_and_first_empty_levels'_shifts_from_the_wurtzite_phase_eV": {"HSE06": [0.19, 0.02]}}, "zinc blende": {"search": "PET-MAD relaxed 51 starts, of which 51 kept this phase, and r²SCAN+rVV10 refined 2.", "r²SCAN+rVV10": {"a_A": 4.784, "volume_per_cation_site_A3": 27.37, "by_element": {"Zn": {"coordination": 4.0, "bond_A": 1.975, "bader_charge_e": 1.28}, "Cd": {"coordination": 4.0, "bond_A": 2.181, "bader_charge_e": 1.2}, "O": {"coordination": 3.7, "bond_A": 2.051, "bader_charge_e": -1.24}}}, "r²SCAN": {"a_A": 4.801}, "PBEsol": {"a_A": 4.79}, "LDA": {"a_A": 4.73}, "gap_eV": {"r²SCAN+rVV10": 0.36, "r²SCAN": 0.41, "PBEsol": 0.0, "LDA": 0.0, "HSE06": 1.5}, "last_filled_and_first_empty_levels'_shifts_from_the_wurtzite_phase_eV": {"HSE06": [-0.01, -0.11]}}}, "r²SCAN+rVV10_structure_of_the_wurtzite_phase": {"cell_A": [[10.257, 0.0, 0.0], [0.0, 11.843, 0.0], [0.0, 0.0, 10.809]], "fractional_positions": {"Zn": "0.9937 0.0118 0.0017; 0.1610 0.2417 0.9942; 0.9915 0.0089 0.5034; 0.1553 0.2506 0.5053; 0.9935 0.1734 0.7512; 0.1548 0.4103 0.7477; 0.9941 0.6648 0.2627; 0.9909 0.4948 0.5102; 0.9931 0.6563 0.7408; 0.3349 0.1779 0.2597; 0.5066 0.4136 0.2556; 0.5101 0.2505 0.4959; 0.5088 0.9233 0.2577; 0.5089 0.9204 0.7474; 0.8347 0.2504 0.9841; 0.6756 0.0042 0.5022; 0.8340 0.2498 0.5122; 0.6724 0.1654 0.7410; 0.8307 0.4137 0.7446; 0.6690 0.4941 0.9957; 0.8352 0.9137 0.2660; 0.6758 0.4972 0.5036; 0.8342 0.7450 0.4991; 0.6790 0.6601 0.7507", "Cd": "0.9967 0.1690 0.2507; 0.1583 0.4104 0.2490; 0.9899 0.4921 0.9900; 0.1543 0.7520 0.0046; 0.1622 0.9267 0.2422; 0.1533 0.7545 0.4945; 0.1614 0.9218 0.7574; 0.3421 0.0067 0.0129; 0.5065 0.2499 0.0019; 0.3370 0.0102 0.4890; 0.3319 0.1686 0.7381; 0.5059 0.4160 0.7415; 0.3266 0.4889 0.0041; 0.5079 0.7485 0.9860; 0.3372 0.6691 0.2530; 0.3322 0.4853 0.4915; 0.5145 0.7556 0.5116; 0.3305 0.6649 0.7426; 0.6794 0.0030 0.0035; 0.6714 0.1652 0.2544; 0.8266 0.4188 0.2565; 0.8377 0.7514 0.0074; 0.6637 0.6673 0.2485; 0.8349 0.9119 0.7363", "O": "0.9764 0.9972 0.1841; 0.1785 0.2380 0.1781; 0.9933 0.1702 0.4527; 0.1425 0.4088 0.4509; 0.9984 0.0201 0.6843; 0.1490 0.2527 0.6873; 0.9972 0.1686 0.9373; 0.1598 0.3968 0.9315; 0.9950 0.5140 0.1913; 0.1507 0.7454 0.2102; 0.9833 0.6511 0.4446; 0.1489 0.9330 0.4462; 0.9948 0.4934 0.6949; 0.1462 0.7464 0.6974; 0.9962 0.6615 0.9207; 0.1560 0.9320 0.9629; 0.3512 0.0141 0.2197; 0.4933 0.2549 0.2053; 0.3307 0.1944 0.4448; 0.5232 0.4108 0.4406; 0.3464 0.9882 0.6913; 0.5161 0.2419 0.6775; 0.3242 0.1759 0.9394; 0.5101 0.4230 0.9411; 0.3450 0.4903 0.2104; 0.4994 0.7712 0.1911; 0.3371 0.6679 0.4586; 0.5203 0.9270 0.4391; 0.3152 0.4858 0.6955; 0.5206 0.7533 0.7161; 0.3272 0.6639 0.9476; 0.5062 0.9240 0.9287; 0.6752 0.9873 0.2050; 0.8318 0.2544 0.1662; 0.6752 0.1669 0.4568; 0.8332 0.4092 0.4580; 0.6598 0.0066 0.6848; 0.8326 0.2518 0.6948; 0.6795 0.1711 0.9239; 0.8154 0.4065 0.9273; 0.6519 0.4953 0.1785; 0.8452 0.7566 0.2096; 0.6808 0.6555 0.4495; 0.8356 0.9135 0.4529; 0.6821 0.5051 0.6851; 0.8347 0.7352 0.6821; 0.6781 0.6497 0.9339; 0.8529 0.9208 0.9362"}}, "notes_on_the_results": {"doubts": ["In the rock salt phase our DFT code warned of no_initial_moments."]}, "run_times": ["one phase's search with PET-MAD, and its r²SCAN+rVV10 relaxations in our DFT code, 6 runs (96 atoms): 92 to 684 s each on 8 vCPUs (AMD EPYC, Intel Xeon).", "one route's r²SCAN+rVV10 relaxations and elastic bands in our DFT code, with starts and steps from PET-MAD (96 atoms): 584 s on 8 vCPUs (Intel Xeon).", "r²SCAN+rVV10 single points in our DFT code, with a search for lower electronic states and Bader charges (96 atoms): 1,318 s on 8 vCPUs (Intel Xeon).", "the phases, bands and saddle relaxed again in r²SCAN, in our DFT code, with steps from PET-MAD (96 atoms): 1,064 s on 8 vCPUs (Intel Xeon).", "r²SCAN single points in our DFT code, with a search for lower electronic states (96 atoms): 1,413 s on 8 vCPUs (AMD EPYC 9755).", "the phases, bands and saddle relaxed again in PBEsol, in our DFT code, with steps from PET-MAD (96 atoms): 680 s on 8 vCPUs (Intel Xeon).", "PBEsol single points in our DFT code, with a search for lower electronic states (96 atoms): 1,123 s on 8 vCPUs (Intel Xeon).", "the phases, bands and saddle relaxed again in LDA, in our DFT code, with steps from PET-MAD (96 atoms): 929 s on 8 vCPUs (Intel Xeon).", "LDA single points in our DFT code, with a search for lower electronic states (96 atoms): 1,186 s on 8 vCPUs (Intel Xeon).", "HSE06 single points in our DFT code, with a search for lower electronic states (96 atoms): 9,995 s on 16 vCPUs (Intel Xeon)."]}